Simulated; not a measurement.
{"formula": "IrCu3", "space_group": "P4/nmm", "property": "optical response and colour of a metal", "method": {"name": "r²SCAN", "program": "dft", "known_error": "In our tests on 21 metals, its reflectance near 633 nm missed the measured one by 4 percentage points in the median, but by 19 to 28 in copper, TiN and AuAl₂, and in an earlier test by 38 in VN."}, "notes": ["The spectrum is that of independent particles, without local fields or spin–orbit coupling. The free electrons' damping isn't calculated, but taken as 0.1 eV. The transitions between bands are smeared by 0.1 eV, and their lifetimes, which would smooth peaks and dips, are left out.", "A reflectance is a flat surface's at normal incidence, and the colour is that of its mirror reflection in daylight. They and ε are means over polarisations. The film is free-standing and has that mean ε, and the sunlight is AM1.5G. The sphere is far smaller than the wavelength, and a value for a range is a mean over photon energy.", "r²SCAN puts the filled d bands of Cu too high, so any transitions from them begin too low, in a true metal by some tenths of an eV.", "The lowest plasmon is taken as the first energy at which ε₁ rises through zero with an ε₂ under 2, or under 5 if that zero is sharp."], "values": {"unscreened_plasma_energy_of_free_electrons_eV": 5.74, "least_unscreened_plasma_energy_over_polarisations_eV": 4.8, "polarisation_of_plasmon_and_onset": "across c", "lowest_plasmon_eV": null, "interband_onset_eV": null, "reflectance_percent": {"450 nm": 66, "550 nm": 67, "633 nm": 69, "650 nm": 69}, "permittivity_at_633_nm": {"ε1": -14, "ε2": 26}, "interband_ε2": {"0.5 eV": 78, "0.75 eV": 60, "1 eV": 56, "1.25 eV": 55, "1.5 eV": 37, "2 eV": 25, "3 eV": 11, "5 eV": 5.8}, "plasmonic_quality_−ε1/ε2_at_633_nm": 0.54, "colour_CIELAB": {"L*": 86, "a*": 0, "b*": 2, "C*": 2}, "sunlight_absorbed_by_an_opaque_piece_percent": 29, "daylight_through_a_10_nm_film_percent": 18, "width_of_hyperbolic_range_eV": 0.0, "absorption_of_a_small_sphere_in_water_um2_per_um3": {"400 to 700 nm": 13, "700 to 1350 nm": 2.9}, "mean_interband_ε2_from_800_to_2500_nm": 56}, "structure": {"origin_choice": 2, "cell": {"a": 2.693, "c": 13.522}, "sites": [["Ir", "2c", 0.25, 0.25, 0.0674], ["Cu", "2c", 0.25, 0.25, 0.3227], ["Cu", "2c", 0.25, 0.25, 0.5595], ["Cu", "2c", 0.25, 0.25, 0.7962]], "relaxed_in": "r²SCAN", "starting_structure": "a calculated one from the Alexandria database"}, "ground_state": {"method": "r²SCAN", "program": "dft", "energy_above_hull_meV_per_atom": 36, "magnetic_order": "none"}, "notes_on_the_results": {"notes": ["The free electrons' plasma energy is 5.74 eV (6.2 across c and 4.8 along c). The plasmon is given for light polarised across c, where the crystal conducts best. That polarisation's ε₁ first rises through zero at 7.68 eV, but with an ε₂ of 3.7 that is too damped to count as a plasmon. With such a loss a zero counts only if its width is under a fifth of its energy, and this one's width is more than that energy. That polarisation has no plasmon up to 24 eV.", "Up to 8 eV, the mean ε₂ of the transitions between bands has a local peak of 6.8 at 5.4 eV. For light polarised across c, the ε₂ of the transitions between bands is already over 1 at 0.3 eV, the lowest energy that is looked at, so no onset is given.", "At 633 nm, depending on the polarisation, it reflects 71% across c and 64% along c, a contrast of 7 points.", "Between 0.5 and 5 eV, a small sphere of it in water absorbs with its most prominent peak at 4.76 eV, where its cross-section for each volume is 90 μm² per μm³ and ε is −2.6 + 5.1i. The sphere's plasmon needs ε₁ near −3.5 and a small ε₂."]}, "run_times": {"this_property": ["r²SCAN single point with independent-particle optics (8 atoms, 576 k-points, 288-point k-mesh for the optics, 118 bands, k·p interpolation between the k-points): 3.1 min on 4 vCPUs (Intel Xeon)."]}}